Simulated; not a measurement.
{"formula": "CaAgMnCl6", "space_group": "P-31c", "property": "orbital make-up of the electronic states", "method": {"name": "r²SCAN+U (U = 1.7 eV on Mn), with Löwdin's projections of the states", "program": "our DFT code", "known_error": "In our tests on eleven compounds of Cr to Ni, VASP's U, which acts on other orbitals than our DFT code's, gave the d states 1 to 9 points more of the valence edge, in one made the lowest empty state another band's, and moved the d states' centre up by up to 0.4 eV and the anion's p down by up to 0.6 in the five where those were compared, while another choice of orbitals often changes a share by 10 to 60% of itself."}, "notes": ["Our DFT code projects the states on free atoms' orbitals, made orthogonal by Löwdin's method, and our own script averages over energy, so counts and shares are approximate.", "A shell's centre is the mean energy of the middle 80% of its filled states, over all its element's atoms, and its marks are the means around their 10% and 90% points. Its count includes its share of the bonds, so a formally empty shell has one too.", "Energies are from the Fermi level, and states are counted down to −12 eV, or −17 for Cl 3p. A shell may have gaps between its marks, so its centre is a mean and needn't be a level. Weight in a distant band can pull a mark far out, and the centre too.", "The U lowers the filled states of the shell that it acts on and raises the empty ones, so these figures depend on its size.", "Densities of states are of both spins, and are converged to about 5%, except beside narrow peaks and in dips. Those at the Fermi level are averaged over about 0.1 eV, so beside a steep edge they take in its tail.", "The rest of the states lies in shells that aren't named, such as most elements' outer s, or in no orbital, as between the atoms. Most metals' empty p shells aren't projected on, so their neighbours' counts and shares take in part of that weight.", "The empty d shell of Ca is projected on for the shares, and not for the counts.", "The d shell of Ca is wide enough to take in part of the neighbours' states, so its weight at the Fermi level can be too high.", "The remaining notes are on the crystal's structure and ground state.", "r²SCAN+U can choose the wrong magnetic order, or give one to a crystal that really has none."], "caution": "The crystal's structure or ground state is in some doubt; see the notes after the results.", "structure": {"cell": {"a": 6.565, "c": 11.606}, "sites": [["Ag", "2b", 0, 0, 0], ["Ca", "2c", "1/3", "2/3", 0.25], ["Mn", "2d", "2/3", "1/3", 0.25], ["Cl", "12i", 0.0325, 0.3561, 0.6274]], "relaxed_in": "r²SCAN+U (U = 1.7 eV on Mn)", "starting_structure": "a calculated one from the Alexandria database"}, "values": {"filled_shells": {"Ag 4d": {"electrons_per_atom": 9.7, "centre_eV": -2.49, "lower_mark_eV": -3.9, "upper_mark_eV": -0.9}, "Mn 3d": {"electrons_per_atom": 5.1, "centre_eV": -3.63, "lower_mark_eV": -4.6, "upper_mark_eV": -1.3}, "Cl 3p": {"electrons_per_atom": 5.6, "centre_eV": -2.43, "lower_mark_eV": -4.2, "upper_mark_eV": -1.0}}, "states_at_the_fermi_level_per_eV_per_atom": 0.23, "mean_states_per_eV_per_atom_in_ranges_from_the_fermi_level": {"−1.5 to 0 eV": 0.8, "−0.3 to 0 eV": 0.21, "0 to 0.3 eV": 0.3, "0 to 1.5 eV": 0.074}, "shares_at_the_fermi_level_percent": {"Cl 3p": 59, "Ag 4d": 19, "Mn 3d": 19, "Ca 3d": 1, "the rest": 2}, "states_at_the_fermi_level_per_eV_per_atom_of_its_element": {"Ag 4d": 0.39, "Ca 3d": 0.015, "Mn 3d": 0.38, "Cl 3p": 0.2}}, "ground_state": {"method": "r²SCAN+U", "program": "our DFT code", "energy_above_hull_meV_per_atom": 33, "magnetic_order": "ferromagnetic"}, "notes_on_the_results": {"notes": ["Within 1.5 eV of the Fermi level the density of states, per eV and atom and averaged over about 0.1 eV, is highest (1.45) at −1.05 eV. Within 1.5 eV of the Fermi level it is lowest (0.000) at the upper end of that range.", "The remaining notes are on the crystal's structure and ground state.", "The Mn ions lie on a symmetry axis and, by a rough count from the net moment, may have their d level partly filled. Uniform strains that split it led to no clearly lower state, but no run started from a Jahn–Teller distortion that alternates from ion to ion. So r²SCAN+U could have missed a gap that needs such a distortion, or an order of the orbitals or charges.", "The electrons with a U may settle in several states, and this is the lowest that a search found in this cell.", "The crystal comes out as a metal with its U, which suits insulators: a U favours moments, and an order of charges or orbitals that would open a gap can be missed."]}, "run_times": {"this_property": ["Our DFT code, r²SCAN+U single point with density of states, 2 runs (18 atoms, 108 k-points, 864-point k-mesh for the density of states, spin-polarised): 2.1 to 2.3 min each on 16 vCPUs (Intel Xeon).", "Of these, the runs added for the analysis of the shells (methods run: r²SCAN+U) used 37 vCPU-minutes.", "Of these, the runs added for the analysis of the Fermi level (methods run: r²SCAN+U) used 33 vCPU-minutes.", "A calculation may also rest on runs that weren't added for it."]}}